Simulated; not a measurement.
{"formula": "RbKPuBr6", "space_group": "P-31c", "property": "refractive index and optical absorption", "method": {"name": "r²SCAN+rVV10 by independent particles, moved to HSE06's gap, without excitons, local fields, phonons or spin–orbit coupling", "program": "dft", "known_error": "We have no test on magnets, and in our tests on 54 other crystals with direct gaps over 1.2 eV, it missed the refractive index measured below the gap by 3% on average."}, "notes": ["Spin–orbit coupling, which is left out, splits a partly filled f shell, and may change the gap and this spectrum markedly.", "The onsets share the error of HSE06's gap. We have no test on such magnets, and in our tests on four magnetic dioxides of actinides HSE06 missed the measured gap by 0.3 eV on average.", "The remaining notes are on the crystal's structure and ground state.", "A partly filled 5f shell has several states in r²SCAN, and a calculation can end in one that is up to 0.1 eV per atom above the lowest, with another gap and another ranking of the magnetic orders.", "r²SCAN puts the filled 5f levels of plutonium too high and the empty ones too low, so the real gap may be much wider than r²SCAN's, as it was by 1.5 to 2 eV in our tests of three dioxides.", "r²SCAN+rVV10 can choose the wrong magnetic order, or give one to a crystal that really has none."], "caution": "Some of these results are doubtful; see the notes after them.", "structure": {"cell": {"a": 8.042, "c": 12.793}, "sites": [["Rb", "2b", 0, 0, 0], ["K", "2c", "1/3", "2/3", 0.25], ["Pu", "2d", "2/3", "1/3", 0.25], ["Br", "12i", 0.0467, 0.3898, 0.627]], "relaxed_in": "r²SCAN+rVV10", "starting_structure": "a calculated one from the Alexandria database"}, "values": {"refractive_index_at_long_wavelengths": 1.75, "electronic_permittivity": 3.08, "refractive_index_at_589_nm": 1.84, "refractive_index_at_589_nm_by_polarisation": {"across c": 1.85, "along c": 1.83}, "birefringence_at_long_wavelengths": 0.039, "birefringence_at_589_nm": 0.068, "abbe_number": null, "onset_of_direct_absorption_at_1_per_μm_eV": 2.53, "onset_above_band_gap_eV": 0.34, "onset_of_direct_absorption_at_10_per_μm_eV": 3.09, "direct_absorption_at_589_nm_per_μm": 0, "efficiency_of_an_ideal_solar_cell_0.5_μm_thick_by_direct_absorption_percent": 12.5}, "ground_state": {"method": "r²SCAN+rVV10", "program": "dft", "energy_above_hull_meV_per_atom": 49, "magnetic_order": "ferromagnetic", "kind_of_order_is_decided_in_this_method": false}, "notes_on_the_results": {"notes": ["Every transition is moved up by 1.17 eV, which makes the least direct gap 2.20 eV, as in HSE06. That is also its band gap, to within 0.02 eV.", "The transition across r²SCAN+rVV10's least direct gap, at Γ, is forbidden or nearly so: its Kane energy 2|p|²/m is under 0.01 eV. The first transition at that point whose mean Kane energy is 1 eV or more lies 2.94 eV higher.", "Direct absorption that is under 1 per μm, but can still matter in a thick piece, begins at the least direct gap of 2.20 eV.", "Some polarisation reaches 1 per μm at 2.26 eV, and at 2.65 eV all of them do, a spread of 0.39 eV. By axis, it is first reached at 2.62 eV across c and 2.41 eV along c. In between, the strongest absorption falls back to 0.85 per μm, at 2.40 eV.", "Up to 9 eV, the mean ε₂, smoothed by 0.1 eV, has 6 peaks, of which the lowest in energy and the most prominent are 0.98 at 3.1 eV, 1.9 at 4.8 eV, 3.2 at 6.3 eV and 3.2 at 7.7 eV.", "The mean index rises by 0.0950 from 656 to 486 nm, for an Abbe number of 8.9, which doesn't count, since the crystal absorbs at or near those wavelengths.", "Sunlight (AM1.5G) offers 10.8 mA/cm² above the band gap of 2.19 eV, of which a film 500 nm thick on a mirror, with no reflection at its front, absorbs 7.2. With only the radiative loss of a perfect absorber with that gap, a film's efficiency would be 12.5%. That is as uncertain as the absorption near the edge.", "The shift exceeds the gap that it corrects, so the strength of the absorption near the edge is uncertain. Where that absorption is strong, the index is uncertain too, even at long wavelengths. In a magnet one shift for all transitions is crude, and those within an ion's own shell, which colour many such crystals, are missing. Its magnetic order, with its orbitals, has less symmetry than the given structure, and so adds to any difference between polarisations. Domains, or warmth, would average that part out. With Pu, spin–orbit coupling could lower the edge by anything from almost nothing to about 1.2 eV, and no value from this spectrum is corrected for that. If p, d or f levels of Pu form a band edge, spin–orbit coupling mixes them, which can brighten a weak or forbidden transition, though not one that parity forbids, and can shrink the spread between polarisations. r²SCAN+rVV10 misplaces the f levels of Pu, so the transitions from or to them are unreliable.", "The order of its spins splits polarisations that the given structure makes alike, so the spread of the onsets is unsure, and the birefringence may owe something to that order.", "The remaining notes are on the crystal's structure and ground state.", "The ground state's moments on plutonium are the spins alone, without the orbital moments that spin–orbit coupling brings. The real moments on plutonium, and their order, may be quite different, or they may vanish.", "The magnetic order is undecided, since the lowest states are too close to rank with confidence.", "A distortion to a lower symmetry strains the crystal by up to 1.2% and shifts atoms by up to 0.04 Å, which is averaged out in the structure that is given."]}, "run_times": {"this_property": ["HSE06 single point with band energies, 2 runs (18 atoms, 12 k-points, bands at 5 k-points, spin-polarised): 15 to 25 min each on 32 vCPUs (Intel Xeon).", "PBEsol+U single point, 2 runs (18 atoms, 4 k-points, spin-polarised): 32 s to 4.3 min each on 4 vCPUs (Intel Xeon).", "PBEsol+U search for the lowest filling of the orbitals (18 atoms, 4 k-points, spin-polarised, light settings): 6.7 min on 4 vCPUs (Intel Xeon).", "r²SCAN+rVV10 single point with independent-particle optics, 2 runs (18 atoms, 60 k-points, spin-polarised): 66 s (1 k-point for the optics, 56 empty bands) and 11 min (144 empty bands, k·p interpolation between the k-points) on 16 vCPUs (AMD EPYC).", "Together these used 25 vCPU-hours."]}}